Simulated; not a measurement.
{"formula": "Li3MnAl2O6", "space_group": "P-1", "property": "band gap", "method": {"name": "HSE06, without phonons or spin–orbit coupling", "program": "dft", "known_error": "In our tests on 44 magnetic insulators of 3d metals, HSE06 missed the measured gap, mostly an edge of absorption, by 0.7 eV on average, and was usually too wide."}, "notes": ["The least direct gap is taken within one spin.", "HSE06's band edges were sought on its k-mesh, at points where the ground state's bands lie at or near their edges, and where its own levels pointed to a narrower gap. So a place that symmetry doesn't fix is usually taken from those bands, and is only rough.", "Excitations within a partly filled d shell can absorb light far below this gap.", "Coordinates of k are in the reciprocal axes of the conventional cell.", "The remaining notes are on the crystal's structure and ground state.", "r²SCAN+U can choose the wrong magnetic order, or give one to a crystal that really has none."], "caution": "The crystal's structure or ground state is in some doubt; see the notes after the results.", "structure": {"cell": {"a": 5.219, "b": 5.837, "c": 7.722, "alpha": 89.78, "beta": 79.71, "gamma": 89.33}, "sites": [["Li", "2i", 0.0038, 0.1591, 0.2564], ["Li", "2i", 0.1626, 0.6658, 0.4182], ["Li", "2i", 0.3292, 0.8464, 0.0984], ["Mn", "2i", 0.4965, 0.3299, 0.2406], ["Al", "2i", 0.1598, 0.3237, 0.9181], ["Al", "2i", 0.3289, 0.1669, 0.5858], ["O", "2i", 0.0258, 0.1774, 0.7526], ["O", "2i", 0.1713, 0.638, 0.9221], ["O", "2i", 0.1995, 0.3209, 0.4167], ["O", "2i", 0.3197, 0.1819, 0.073], ["O", "2i", 0.3462, 0.8543, 0.5798], ["O", "2i", 0.4755, 0.3291, 0.7417]], "relaxed_in": "r²SCAN+U (U = 1.7 eV on Mn)", "starting_structure": "a calculated one from the Materials Project"}, "values": {"band_gap_eV": 3.62, "gap_type": "indirect", "valence_top_at": "zone-boundary point k = (0, 0, 0.5)", "conduction_bottom_at": "near k = (0.26, −0.44, 0.43)", "least_direct_gap_eV": 3.68, "least_direct_gap_at": "near k = (0.15, −0.47, 0.23)", "sizes_of_the_largest_moments_within_atomic_spheres_μB": {"Mn": 3.25}}, "ground_state": {"method": "r²SCAN+U", "program": "dft", "energy_above_hull_meV_per_atom": 55, "band_gap_eV": 2.16, "magnetic_order": "ferromagnetic", "kind_of_order_is_decided_in_this_method": false}, "notes_on_the_results": {"notes": ["Both edges belong to the majority spin.", "The remaining notes are on the crystal's structure and ground state.", "The magnetic order is undecided, since the lowest states are too close to rank with confidence.", "The gap depends on the order: in r²SCAN+U and on the same k-points, another state, with opposed spins and no net moment, has a gap that is 0.15 eV wider."]}, "run_times": {"this_property": ["HSE06 single point with band energies (24 atoms, 36 k-points, bands at 9 k-points, spin-polarised): 52 s on 16 vCPUs (Intel Xeon)."]}}